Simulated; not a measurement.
{"material": "R-3m Y₂C(0001) on Pm-3m SrMg(100)", "family": "joints between two conductors", "design": {"substrate": "SrMg", "film": "Y2C", "fit": 1}, "method": "One abrupt interface between two stoichiometric slabs in vacuum, at 0 K, with the film strained to the substrate. Indices are on the axes of each space group's standard setting. Each crystal was relaxed beforehand in r²SCAN+rVV10 in VASP. The learned potential PET-MAD ranked its faces and endings, and with D3 chose the arrangement, and but for magnetic metals and some other magnets set the film's thinning and inner displacements and each slab's far face, which DFT holds as they are. On earlier builds of our DFT code (PAW, 480 eV, dipole correction), r²SCAN+rVV10 first relaxed up to 6 Å on each side of the interface, and the same atoms of each slab alone, for up to three pairs of endings. The values are those of the pair with the highest work of separation less the cost of its two cuts, which is the potential's less what the bare slabs gain in DFT.", "check_against_measurements": {"summary": "The works were compared with published values for 30 pairs. The 6 pairs of solid elements, whose values rest on estimated surface energies, were 0.27 J/m² off (root mean square), but the 24 of a metal on a carbide, nitride or boride, mostly measured as liquid drops and then raised by 28% (the median by which the solid metals' calculated surface energies exceed their liquids' measured surface tensions), were 1.3 J/m² too high on average, and their differences hardly beat predicting none (1.15 against 1.26 J/m²). The work functions of 41 faces, nearly all of elements, were 0.31 eV off, and 0.11 eV too low on average. Works between other compounds, and the distance, are unchecked. About a fifth of the library was added after this comparison: most of its magnets, ordered alloys and semimetals, every crystal of over 24 atoms, and those with Pr, Nd or a noble gas.", "properties": {"work of separation": {"bar": "missed, with an error in a change of 1.18 J/m², against a bar of 0.45 and 1.44 for predicting no change", "least_change_taken_as_resolved": "1.45 J/m²"}, "contact potential": {"bar": "missed, with an error in a change of 0.41 eV, against a bar of 0.30 and 0.82 for predicting no change", "least_change_taken_as_resolved": "0.45 eV"}}}, "warnings": ["Nothing tests how far the two crystals would react in time, or whether this interface could be grown. Other faces, endings or oxygen contents can give very different values."], "caution": "Some of these results are doubtful; see the notes after them.", "substrate": {"formula": "SrMg", "space_group": "Pm-3m", "lattice_lengths_A": [4.179, 4.179, 4.179], "face": "(100)", "cells_in_the_ending": 1, "outer_planes_before_relaxing": "Mg, Sr at 2.1 Å", "on_the_relaxed_bare_face": "each element's outermost atom lies at a depth of 0.0 Å for Mg and 2.0 Å for Sr", "bare_work_function_eV": 3.39}, "film": {"formula": "Y2C", "space_group": "R-3m", "lattice_lengths_A": [3.61, 3.61, 18.305], "face": "(0001)", "cells_in_the_ending": 1, "outer_planes_before_relaxing": "Y, C at 1.3 Å, Y at 2.7 Å", "on_the_relaxed_bare_face": "each element's outermost atom lies at a depth of 0.0 Å for Y and 1.2 Å for C", "note": "The lattice lengths are the unstrained crystal's, and the bare levels the strained film's.", "bare_work_function_eV": null}, "fit": "14 cells of Y₂C(0001) on 9 of SrMg(100), with [01-10] along [010], in 157.2 Å² and 138 atoms; the film is strained by +4.0% and −4.3% in the plane and +0.3% along its normal", "values": {"work_of_separation_J_per_m2": 1.54, "shortest_distance_across_A": 3.18, "contact_potential_eV": null}, "standard_errors": {}, "definitions": {"work_of_separation_J_per_m2": "The energy to part the interface into two relaxed slabs, with the film still strained.", "shortest_distance_across_A": "The shortest distance between an atom of the substrate and one of the film.", "contact_potential_eV": "The film's work function less the substrate's, on the bare faces that join."}, "search": ["the learned potential PET-MAD, with D3's dispersion, relaxed 32 placings of 2 pairs of endings, and has a work of separation of 1.48 J/m² for this one", "SrMg ends, before relaxing and in one cell of its face, in Mg, Sr at 2.1 Å", "Y₂C ends, before relaxing and in one cell of its face, in Y, C at 1.3 Å, Y at 2.7 Å"], "other_endings": null, "bonding": "shortest distance across 3.18 Å (Y–Mg, the film's atom first); contacts within 1.17 times their covalent radii and 0.7 Å of both atoms' shortest: Y–Mg 15.3 per nm² at 3.18–3.81 Å", "structure": {"cell_A": [[-12.537, 0.0, 0.0], [-4.179, -12.537, 0.0], [0.0, 0.0, 35.84]], "symbols": "Sr Mg Sr Mg Sr Mg Sr Mg Sr Mg Sr Mg Sr Mg Sr Mg Sr Mg Sr Mg Sr Mg Sr Mg Sr Mg Sr Mg Sr Mg Sr Mg Sr Mg Sr Mg Sr Mg Sr Mg Sr Mg Sr Mg Sr Mg Sr Mg Sr Mg Sr Mg Sr Mg Y C Y Y C Y Y C Y Y C Y Y C Y Y C Y Y C Y Y C Y Y C Y Y C Y Y C Y Y C Y Y C Y Y C Y Y C Y Y C Y Y C Y Y C Y Y C Y Y C Y Y C Y Y C Y Y C Y Y C Y Y C Y Y C Y Y C Y Y C Y", "substrate_atoms": 54, "positions_from_the_learned_potential_A": [[-12.54, -8.35, 7.11], [-10.45, -6.27, 9.18], [-12.54, -8.36, 11.24], [-10.59, -6.24, 13.45], [-12.46, -8.26, 15.86], [-9.9, -5.95, 17.3], [-12.54, -4.17, 7.11], [-10.45, -2.09, 9.18], [-12.54, -4.18, 11.24], [-10.54, -2.01, 13.49], [-12.58, -4.19, 15.79], [-10.07, -2.05, 17.27], [-8.36, -8.35, 7.11], [-6.27, -6.27, 9.18], [-8.36, -8.36, 11.24], [-6.27, -6.31, 13.23], [-8.31, -8.21, 15.24], [-6.24, -6.05, 17.14], [-8.36, -4.17, 7.11], [-6.27, -2.09, 9.18], [-8.36, -4.18, 11.24], [-6.29, -2.03, 13.25], [-8.28, -4.06, 15.13], [-6.05, -2.27, 17.13], [-12.54, -12.53, 7.11], [-10.45, -10.44, 9.18], [-8.36, -0.0, 11.24], [-10.49, -10.35, 13.42], [-12.38, -12.42, 15.53], [-9.91, -10.36, 17.2], [-4.18, -8.35, 7.11], [-2.09, -6.27, 9.18], [-4.18, -8.36, 11.24], [-14.49, -6.38, 13.48], [-4.32, -8.48, 15.38], [-2.65, -6.32, 17.25], [-4.18, -4.17, 7.11], [-2.09, -2.09, 9.18], [-4.18, -4.18, 11.24], [-1.97, -2.12, 13.37], [-4.21, -4.27, 15.03], [-2.71, -2.36, 17.26], [-8.36, -12.53, 7.11], [-6.27, -10.44, 9.18], [-4.18, -0.0, 11.24], [-6.26, -10.52, 13.37], [-4.2, -0.08, 15.19], [-6.66, -10.51, 17.17], [-4.18, -12.53, 7.11], [-14.63, -10.44, 9.18], [-0.0, -0.0, 11.24], [-14.59, -10.47, 13.55], [-0.13, -0.16, 15.71], [-14.77, -10.52, 17.25], [-1.2, -1.61, 28.73], [-11.66, -1.61, 27.43], [-4.21, -12.35, 26.04], [-11.65, -1.72, 22.69], [-4.19, -12.45, 21.31], [-1.15, -1.67, 19.96], [-4.49, -3.41, 28.73], [-2.41, -3.4, 27.43], [-3.31, -1.6, 26.04], [-2.42, -3.49, 22.63], [-3.3, -1.71, 21.22], [-4.51, -3.55, 19.89], [-7.77, -5.2, 28.73], [-5.69, -5.19, 27.43], [-6.59, -3.39, 26.04], [-5.69, -5.32, 22.61], [-6.6, -3.51, 21.26], [-7.82, -5.25, 19.94], [-7.47, -1.61, 28.73], [-5.39, -1.61, 27.43], [-10.48, -12.35, 26.04], [-5.38, -1.73, 22.57], [-10.49, -12.48, 21.22], [-7.55, -1.7, 19.95], [-10.76, -3.41, 28.73], [-8.68, -3.4, 27.43], [-9.58, -1.6, 26.04], [-8.66, -3.53, 22.67], [-9.58, -1.72, 21.36], [-10.79, -3.54, 20.01], [-14.04, -5.2, 28.73], [-11.96, -5.19, 27.43], [-12.86, -3.39, 26.04], [-11.95, -5.31, 22.7], [-12.85, -3.49, 21.32], [-14.02, -5.23, 20.0], [-4.79, -6.99, 28.73], [-2.71, -6.98, 27.43], [-3.61, -5.18, 26.04], [-2.7, -7.07, 22.67], [-3.6, -5.3, 21.29], [-4.78, -7.1, 19.93], [-8.07, -8.78, 28.73], [-5.99, -8.77, 27.43], [-6.89, -6.98, 26.04], [-6.0, -8.89, 22.6], [-6.89, -7.09, 21.24], [-8.11, -8.84, 19.85], [-11.05, -6.99, 28.73], [-8.98, -6.98, 27.43], [-9.88, -5.18, 26.04], [-8.95, -7.13, 22.62], [-9.88, -5.31, 21.35], [-11.13, -7.11, 20.0], [-14.34, -8.78, 28.73], [-12.26, -8.77, 27.43], [-13.16, -6.98, 26.04], [-12.24, -8.9, 22.68], [-13.15, -7.07, 21.34], [-14.36, -8.81, 20.0], [-5.08, -10.57, 28.73], [-15.54, -10.56, 27.43], [-3.91, -8.77, 26.04], [-15.53, -10.67, 22.68], [-3.9, -8.87, 21.31], [-5.03, -10.64, 19.95], [-8.37, -12.36, 28.73], [-6.29, -12.35, 27.43], [-7.19, -10.56, 26.04], [-6.31, -12.45, 22.59], [-7.18, -10.66, 21.21], [-8.4, -12.48, 19.8], [-11.35, -10.57, 28.73], [-9.27, -10.56, 27.43], [-10.18, -8.77, 26.04], [-9.25, -10.71, 22.56], [-10.19, -8.9, 21.27], [-11.45, -10.67, 19.96], [-14.64, -12.36, 28.73], [-12.56, -12.35, 27.43], [-13.46, -10.56, 26.04], [-12.54, -12.48, 22.67], [-13.46, -10.66, 21.35], [-14.66, -12.46, 20.0]], "relaxed_positions_A": [[-12.54, -8.35, 7.11], [-10.45, -6.27, 9.18], [-12.54, -8.36, 11.24], [-10.59, -6.24, 13.45], [-12.46, -8.24, 15.85], [-9.91, -5.92, 17.29], [-12.54, -4.17, 7.11], [-10.45, -2.09, 9.18], [-12.54, -4.18, 11.24], [-10.54, -2.01, 13.5], [-12.59, -4.18, 15.78], [-10.07, -2.05, 17.25], [-8.36, -8.35, 7.11], [-6.27, -6.27, 9.18], [-8.36, -8.36, 11.24], [-6.26, -6.31, 13.24], [-8.31, -8.2, 15.25], [-6.26, -6.06, 17.12], [-8.36, -4.17, 7.11], [-6.27, -2.09, 9.18], [-8.36, -4.18, 11.24], [-6.29, -2.04, 13.25], [-8.28, -4.07, 15.12], [-6.06, -2.27, 17.11], [-12.54, -12.53, 7.11], [-10.45, -10.44, 9.18], [-8.36, -0.0, 11.24], [-10.49, -10.34, 13.43], [-12.37, -12.43, 15.52], [-9.94, -10.36, 17.19], [-4.18, -8.35, 7.11], [-2.09, -6.27, 9.18], [-4.18, -8.36, 11.24], [-14.5, -6.38, 13.49], [-4.32, -8.5, 15.41], [-2.64, -6.32, 17.25], [-4.18, -4.17, 7.11], [-2.09, -2.09, 9.18], [-4.18, -4.18, 11.24], [-1.98, -2.11, 13.37], [-4.21, -4.26, 15.03], [-2.71, -2.3, 17.25], [-8.36, -12.53, 7.11], [-6.27, -10.44, 9.18], [-4.18, -0.0, 11.24], [-6.26, -10.51, 13.37], [-4.21, -0.08, 15.18], [-6.69, -10.53, 17.18], [-4.18, -12.53, 7.11], [-14.63, -10.44, 9.18], [-0.0, -0.0, 11.24], [-14.6, -10.46, 13.57], [-0.14, -0.15, 15.71], [-14.72, -10.54, 17.24], [-1.21, -1.65, 28.67], [-11.67, -1.65, 27.37], [-4.21, -12.39, 25.99], [-11.65, -1.72, 22.68], [-4.19, -12.46, 21.28], [-1.15, -1.67, 19.97], [-4.49, -3.44, 28.67], [-2.41, -3.44, 27.37], [-3.31, -1.64, 25.99], [-2.42, -3.48, 22.62], [-3.29, -1.7, 21.2], [-4.5, -3.55, 19.87], [-7.77, -5.24, 28.67], [-5.7, -5.23, 27.37], [-6.6, -3.43, 25.99], [-5.7, -5.31, 22.59], [-6.6, -3.51, 21.24], [-7.81, -5.25, 19.93], [-7.48, -1.65, 28.67], [-5.4, -1.65, 27.37], [-10.48, -12.39, 25.99], [-5.38, -1.73, 22.56], [-10.48, -12.47, 21.22], [-7.54, -1.7, 19.95], [-10.76, -3.44, 28.67], [-8.68, -3.44, 27.37], [-9.58, -1.64, 25.99], [-8.66, -3.53, 22.65], [-9.58, -1.73, 21.31], [-10.8, -3.55, 20.01], [-14.04, -5.24, 28.67], [-11.96, -5.23, 27.37], [-12.87, -3.43, 25.99], [-11.94, -5.32, 22.69], [-12.85, -3.5, 21.31], [-14.02, -5.24, 20.01], [-4.79, -7.03, 28.67], [-2.71, -7.02, 27.37], [-3.61, -5.22, 25.99], [-2.71, -7.08, 22.66], [-3.6, -5.29, 21.26], [-4.78, -7.1, 19.93], [-8.07, -8.82, 28.67], [-5.99, -8.81, 27.37], [-6.9, -7.01, 25.99], [-6.01, -8.9, 22.59], [-6.89, -7.09, 21.22], [-8.1, -8.84, 19.84], [-11.06, -7.03, 28.67], [-8.98, -7.02, 27.37], [-9.88, -5.22, 25.99], [-8.96, -7.13, 22.61], [-9.88, -5.32, 21.31], [-11.12, -7.13, 20.0], [-14.34, -8.82, 28.67], [-12.26, -8.81, 27.37], [-13.17, -7.01, 25.99], [-12.24, -8.91, 22.67], [-13.15, -7.08, 21.32], [-14.35, -8.82, 19.99], [-5.09, -10.61, 28.67], [-15.55, -10.6, 27.37], [-3.91, -8.81, 25.99], [-15.53, -10.67, 22.66], [-3.9, -8.88, 21.28], [-5.03, -10.65, 19.94], [-8.37, -12.4, 28.67], [-6.29, -12.39, 27.37], [-7.2, -10.6, 25.99], [-6.31, -12.46, 22.58], [-7.17, -10.66, 21.18], [-8.39, -12.48, 19.79], [-11.36, -10.61, 28.67], [-9.28, -10.6, 27.37], [-10.18, -8.81, 25.99], [-9.25, -10.71, 22.55], [-10.18, -8.9, 21.26], [-11.45, -10.68, 19.97], [-14.64, -12.4, 28.67], [-12.56, -12.39, 27.37], [-13.46, -10.6, 25.99], [-12.54, -12.48, 22.65], [-13.46, -10.67, 21.31], [-14.66, -12.47, 19.99]], "largest_force_eV_per_A": 0.028}, "notes_on_the_results": {"warnings": ["In the joined cell, through much of the slab of SrMg, some distances between neighbours have changed by about 0.3 Å beyond any strain, so it may no longer have the structure that is named."], "why_null": "Values of bare_work_function_eV, contact_potential_eV and other_endings that aren't known to be sound are left out."}, "run_times": ["structure search with the learned potential PET-MAD and D3 (138 atoms): 135 s on 16 vCPUs (AMD EPYC).", "r²SCAN+rVV10 relaxation of a slab in our DFT code (138 atoms): 1,319 s on 16 vCPUs (Intel Xeon).", "r²SCAN+rVV10 single point of a slab in our DFT code, 2 runs (138 atoms): 723 to 850 s each on 60 vCPUs (Intel Xeon).", "r²SCAN+rVV10 relaxation of a slab in our DFT code, 4 runs (54 to 138 atoms): 86 to 1,363 s each on 16 vCPUs (AMD EPYC, Intel Xeon).", "r²SCAN+rVV10 single point of a slab in our DFT code, 3 runs (54 to 84 atoms): 201 to 410 s each on 16 vCPUs (AMD EPYC).", "r²SCAN+rVV10 single point of a slab in our DFT code, 4 runs (84 to 138 atoms): 86 to 1,444 s each on 16 vCPUs (AMD EPYC, Intel Xeon).", "r²SCAN+rVV10 single point of a slab in our DFT code, 2 runs (54 atoms): 288 to 335 s each on 8 vCPUs (Intel Xeon).", "r²SCAN+rVV10 relaxation of a slab in our DFT code (138 atoms): 125 s on 16 vCPUs (AMD EPYC)."]}